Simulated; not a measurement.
{"formula": "Ti2Ta3W", "space_group": "P-1", "property": "relaxed structure and formation energy", "method": {"name": "r²SCAN", "program": "dft", "known_error": "On alloys and other crystals with few anions or none in our tests, it missed measured formation enthalpies by 0.05 eV per atom and volumes by 1.5% on average. Its competing phases and elements may have used any of our builds. Put on one zero, their energies agreed within 0.13 meV per atom in nine of ten, but about one magnetic run in fifty ended in another state."}, "notes": ["A learned potential took the relaxation's first steps, and DFT finished it. No distortion of lower symmetry was looked for, except any that an order of spins or orbitals brings, so the crystal may be unstable against one.", "The values with spin–orbit coupling rest on a further run, with no atom moved. All the others leave it out.", "The hull is built from a list of measured and predicted phases of these elements, in the same method. Most of those were relaxed by a learned potential and then loosely by DFT, which in a few left the potential's cell as it was.", "In our tests the cohesive energies of 22 transition metals missed by 0.4 eV per atom on average, and a compound carries its elements' errors in proportion.", "The states at the Fermi level are averaged over about 0.1 eV.", "A label such as Ti1 counts that element's sites, in the structure's order.", "The formation energy is relative to ω-Ti (lower in r²SCAN than its usual form), bcc Ta and bcc W.", "Our list of phases has no other structure of this formula, so none was compared."], "structure": {"cell": {"a": 5.411, "b": 5.421, "c": 7.253, "alpha": 97.51, "beta": 97.94, "gamma": 95.16}, "sites": [["Ti", "2i", 0.098, 0.1238, 0.3654], ["Ti", "2i", 0.3765, 0.3546, 0.1179], ["Ta", "2i", 0.133, 0.4389, 0.7106], ["Ta", "2i", 0.1424, 0.7945, 0.0362], ["Ta", "2i", 0.3757, 0.7146, 0.4611], ["W", "2i", 0.3794, 0.0431, 0.7869]], "relaxed_in": "r²SCAN", "before_relaxation": {"source": "a calculated one from the Alexandria database", "space_group": "P-1", "cell": {"a": 5.436, "b": 5.436, "c": 7.275, "alpha": 97.87, "beta": 98.02, "gamma": 95.26}, "sites": [["Ti", "2i", 0.1013, 0.124, 0.3669], ["Ti", "2i", 0.3761, 0.3565, 0.1181], ["Ta", "2i", 0.1313, 0.4409, 0.7106], ["Ta", "2i", 0.1418, 0.7944, 0.0366], ["Ta", "2i", 0.376, 0.7142, 0.4611], ["W", "2i", 0.3783, 0.0434, 0.7871]]}}, "values": {"formation_energy_eV_per_atom": -0.007, "energy_above_hull_meV_per_atom": 35, "cohesive_energy_eV_per_atom": 6.87, "band_gap_eV": 0.0, "states_at_fermi_level_per_eV_per_atom": 1.15, "unenhanced_sommerfeld_coefficient_mJ_per_K2_per_mol_of_atoms": 2.7, "density_g_per_cm3": 13.15, "volume_Å3_per_atom": 17.3, "magnetic_order": "none", "formation_energy_with_spin_orbit_eV_per_atom": -0.004, "band_gap_with_spin_orbit_eV": 0.0, "states_at_fermi_level_with_spin_orbit_per_eV_per_atom": 1.17, "dimensions_of_bonding": 3, "is_polar": false, "nearest_neighbours_Å": {"Ti–W": 2.69, "Ta–W": 2.7}, "neighbours": {"Ti1": "3 W (1 at 2.69, 1 at 3.32 and 1 at 3.33 Å), 2 Ti at 2.78 and 2.84 Å and 9 Ta at 2.81 to 3.36 Å", "Ti2": "3 W (1 at 2.74, 1 at 2.75 and 1 at 3.36 Å), 9 Ta at 2.83 to 3.40 Å and 2 Ti at 2.84 and 2.85 Å", "Ta1": "2 W at 2.70 and 3.37 Å, 6 Ti at 2.81 to 3.40 Å and 6 Ta (4 at 2.84 to 2.87 and 2 at 3.22 to 3.37 Å)", "Ta2": "3 W (1 at 2.74, 1 at 2.77 and 1 at 3.40 Å), 5 Ta (3 at 2.84 to 2.88 and 2 at 3.26 to 3.36 Å) and 6 Ti at 2.84 to 3.13 Å", "Ta3": "2 W at 2.76 and 2.77 Å, 6 Ta at 2.86 to 3.26 Å and 6 Ti at 2.89 to 3.36 Å", "W": "6 Ti (3 at 2.69 to 2.75 and 3 at 3.32 to 3.36 Å), 7 Ta (5 at 2.70 to 2.77 and 2 at 3.37 to 3.40 Å) and 1 W at 3.29 Å"}, "lowest_mixture_of_other_formulas": [{"formula": "Ta3W", "space_group": "Immm", "share_of_atoms": 0.667, "formation_energy_eV_per_atom": -0.064, "structure_is_from": "Alexandria"}, {"formula": "Ti", "share_of_atoms": 0.333}], "energy_above_that_mixture_meV_per_atom": 35}, "notes_on_the_results": {"notes": ["The relaxed crystal is itself among the listed phases, one from Alexandria.", "No lower state came from starting with parallel or opposed spins."]}, "run_times": {"relaxation_and_ground_state": ["The learned potential PET-MAD, first guess at the structure, which DFT may not use (12 atoms): 16 s on 4 vCPUs (Intel Xeon).", "r²SCAN single point, 16 runs (12 atoms): from 14 s (192 k-points, light settings) to 2.9 min (192 k-points, spin-polarised, light settings) on 4 vCPUs, summing to 21 min.", "r²SCAN single point, 2 runs (12 atoms, 192 k-points, spin-polarised, light settings): 11 to 23 s each on 16 vCPUs (AMD EPYC).", "r²SCAN single point, 2 runs (24 atoms, 96 k-points, spin-polarised, light settings): 4 s each on one H100 GPU.", "r²SCAN relaxation (12 atoms, 196 k-points, 7 steps): 76 s on 4 vCPUs (Intel Xeon 6975P-C).", "r²SCAN relaxation (12 atoms, 486 k-points, 4 steps): 4 s on one H100 GPU.", "r²SCAN single point with band energies (12 atoms, 240 k-points, bands at 538 k-points): 54 s on 16 vCPUs (Intel Xeon).", "r²SCAN single point with density of states (12 atoms, 96 k-points, 768-point k-mesh for the density of states): 43 s on 16 vCPUs (Intel Xeon).", "r²SCAN+SOC single point with density of states (12 atoms, 96 k-points, 768-point k-mesh for the density of states): 58 s on 16 vCPUs (AMD EPYC).", "Together these used 2.3 vCPU-hours and 13 s of an H100."]}}